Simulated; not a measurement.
{"formula": "KNa2GdBr6", "space_group": "R3", "property": "orbital make-up of the electronic states", "method": {"name": "r²SCAN+rVV10, with Löwdin's projections of the states", "program": "our DFT code", "known_error": "In our tests on 61 crystals, our DFT code and VASP agreed within 0.05 eV on a centre and 1 point on a share nine times in ten, but another choice of orbitals often changes a share by 10 to 60% of itself, and typically moves a centre by 0.1 eV, or by 0.3 for an early metal's d and 0.7 for a metal's p."}, "notes": ["Our DFT code projects the states on free atoms' orbitals, made orthogonal by Löwdin's method, and our own script averages over energy, so counts and shares are approximate.", "A shell's centre is the mean energy of the middle 80% of its filled states, over all its element's atoms, and its marks are the means around their 10% and 90% points. Its count includes its share of the bonds, so a formally empty shell has one too.", "r²SCAN puts Gd's filled 4f states about 3 eV too high, and its empty ones too low.", "Energies are from the valence-band top, and states are counted down to −12 eV, or −17 for K 3p, Gd 5d and Br 4p. A shell may have gaps between its marks, so its centre is a mean and needn't be a level. Weight in a distant band can pull a mark far out, and the centre too.", "The shares of the highest filled and the lowest empty state are means over any states that are degenerate with them. Those within 0.3 eV can differ, since a flatter band nearby can outweigh that state.", "The rest of the states lies in shells that aren't named, such as most elements' outer s, or in no orbital, as between the atoms. Most metals' empty p shells aren't projected on, so their neighbours' counts and shares take in part of that weight.", "The d shell of Gd is wide enough to take in part of the neighbours' states, so its weight in the filled states can be too high.", "These states are calculated without spin–orbit coupling, which would split Br 4p and Gd 4f.", "The remaining notes are on the crystal's structure and ground state.", "The gap of a halide in r²SCAN+rVV10 is typically 25 to 35% too narrow, by our tests.", "r²SCAN+rVV10 can choose the wrong magnetic order, or give one to a crystal that really has none."], "caution": "The crystal's structure or ground state is in some doubt; see the notes after the results.", "structure": {"cell": {"a": 7.505, "c": 19.925}, "sites": [["K", "3a", 0, 0, 0], ["Na", "3a", 0, 0, 0.279], ["Na", "3a", 0, 0, 0.48], ["Gd", "3a", 0, 0, 0.791], ["Br", "9b", 0.0065, 0.4078, 0.0453], ["Br", "9b", 0.0132, 0.702, 0.8756]], "relaxed_in": "r²SCAN+rVV10", "starting_structure": "a calculated one, made by putting other elements into a structure from the Materials Project or the Crystallography Open Database and relaxing it with the learned potential PET-OMat"}, "values": {"filled_shells": {"K 3p": {"electrons_per_atom": 6.0, "centre_eV": -11.58, "lower_mark_eV": -11.7, "upper_mark_eV": -11.5}, "Gd 5d": {"electrons_per_atom": 1.7, "centre_eV": null, "lower_mark_eV": null, "upper_mark_eV": -0.9}, "Gd 4f": {"electrons_per_atom": 7.1, "centre_eV": -3.52, "lower_mark_eV": -3.6, "upper_mark_eV": -3.5}, "Br 4p": {"electrons_per_atom": 5.6, "centre_eV": -0.96, "lower_mark_eV": -2.0, "upper_mark_eV": -0.2}}, "shares_within_0.3_eV_of_the_valence_band_top_percent": {"Br 4p": 98, "Gd 4f": 1, "the rest": 1}, "shares_within_0.3_eV_of_the_conduction_band_bottom_percent": {"Gd 4f": 98, "Br 4p": 1, "the rest": 1}, "shares_of_the_highest_filled_state_percent": {"Br 4p": 98, "Gd 4f": 1, "the rest": 1}, "shares_of_the_lowest_empty_state_percent": {"Gd 4f": 99, "the rest": 1}, "other_spins_edge_below_the_valence_band_top_eV": 0.1, "other_spins_edge_above_the_conduction_band_bottom_eV": 1.17, "top_and_bottom_have_opposite_spins": true}, "ground_state": {"method": "r²SCAN+rVV10", "program": "our DFT code", "energy_above_hull_meV_per_atom": 33, "magnetic_order": "ferromagnetic", "kind_of_order_is_decided_in_this_method": false}, "notes_on_the_results": {"notes": ["Part of Gd 5d lies far down, among the s bands, which pull its lower mark down to −13.1 eV, and can pull its centre too, which comes out at −2.68 eV, so neither is given as a value.", "The highest energy at which K 3p holds most of the states is −11.54 eV, and the next band begins 7.95 eV above that.", "The remaining notes are on the crystal's structure and ground state.", "The magnetic order is undecided, since the lowest states are too close to rank with confidence. The spins lie 7.5 Å or more apart and hardly couple, so they would be paramagnetic at all but the lowest temperatures.", "The gap depends on the order: in r²SCAN+rVV10 and on the same k-points, another state, with opposed spins and no net moment, has a gap that is 0.05 eV wider."]}, "run_times": {"this_property": ["Our DFT code, r²SCAN+rVV10 single point with density of states (10 atoms, 4×4×4 k-mesh, 9×9×9 k-mesh for the density of states, spin-polarised): 3.1 min on 16 vCPUs (Intel Xeon)."]}}